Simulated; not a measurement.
{"formula": "C12H14CaN2O8", "space_group": "C2/m", "property": "relaxed structure and formation energy", "method": {"name": "r²SCAN+rVV10", "program": "dft", "known_error": "On molecular and organic crystals with hydrogen in our tests, none with a Hubbard U, it put 14 formation energies 0.1 eV per atom below their measured enthalpies, and made volumes 5% too small, on average. Its competing phases and elements may have used any of our builds. Put on one zero, their energies agreed within 0.13 meV per atom in nine of ten, but about one magnetic run in fifty ended in another state."}, "notes": ["The hull is built from a list of measured and predicted phases of these elements, in the same method. Most of those were relaxed by a learned potential and then loosely by DFT, which in a few left the potential's cell as it was.", "The formation energy leaves out zero-point energy, which matters with so much hydrogen, and in our tests those of compounds rich in N–H bonds lay 0.06 to 0.19 eV per atom below their measured enthalpies.", "An organic compound can lie far above the hull and still keep, since its bonds change only over high barriers.", "The groups are judged by their atoms' distances, and leave out bonds to metals.", "A label such as C1 counts that element's sites, in the structure's order.", "The formation energy is relative to fcc Ca, graphite, O₂ molecules, N₂ molecules and H₂ molecules.", "Our list of phases has no other structure of this formula, so none was compared.", "The gap in r²SCAN+rVV10 is typically 20 to 30% too narrow, by our tests."], "structure": {"cell": {"a": 6.513, "b": 25.688, "c": 8.645, "beta": 105.22}, "sites": [["Ca", "4g", 0, 0.2043, 0], ["C", "4i", 0.1556, 0, 0.2659], ["C", "4i", 0.289, 0, 0.5977], ["C", "8j", 0.172, 0.312, 0.3678], ["C", "8j", 0.1885, 0.047, 0.3481], ["C", "8j", 0.187, 0.2017, 0.7421], ["C", "8j", 0.1926, 0.4051, 0.3851], ["C", "8j", 0.244, 0.4529, 0.4844], ["O", "8j", 0.0193, 0.1763, 0.7334], ["O", "8j", 0.1085, 0.4081, 0.238], ["O", "8j", 0.2533, 0.1332, 0.0335], ["O", "8j", 0.2522, 0.2619, 0.1586], ["N", "8j", 0.231, 0.3589, 0.4588], ["H", "4i", 0.107, 0, 0.1361], ["H", "4i", 0.3443, 0, 0.727], ["H", "8j", 0.0084, 0.3142, 0.2932], ["H", "8j", 0.1223, 0.3792, 0.885], ["H", "8j", 0.1634, 0.0829, 0.2798], ["H", "8j", 0.1769, 0.2799, 0.4512], ["H", "8j", 0.1664, 0.1449, 0.4299], ["H", "8j", 0.231, 0.3821, 0.0655]], "relaxed_in": "r²SCAN+rVV10", "before_relaxation": {"source": "a measured one from the Crystallography Open Database", "space_group": "C2/m", "cell": {"a": 6.653, "b": 25.696, "c": 8.824, "beta": 105.67}, "sites": [["Ca", "4g", 0, 0.2051, 0], ["C", "4i", 0.1518, 0, 0.2734], ["C", "4i", 0.2939, 0, 0.5997], ["C", "8j", 0.1796, 0.3112, 0.3656], ["C", "8j", 0.1849, 0.0473, 0.356], ["C", "8j", 0.1869, 0.2006, 0.7452], ["C", "8j", 0.1916, 0.4048, 0.3835], ["C", "8j", 0.2417, 0.4524, 0.482], ["O", "8j", 0.0211, 0.1771, 0.7351], ["O", "8j", 0.1032, 0.4073, 0.2415], ["O", "8j", 0.2456, 0.1325, 0.0371], ["O", "8j", 0.2478, 0.2639, 0.1536], ["N", "8j", 0.2366, 0.3591, 0.4563], ["H", "4i", 0.107, 0, 0.1616], ["H", "4i", 0.3426, 0, 0.7113], ["H", "8j", 0.0319, 0.3137, 0.3033], ["H", "8j", 0.135, 0.374, 0.882], ["H", "8j", 0.1566, 0.0793, 0.3002], ["H", "8j", 0.1906, 0.2817, 0.4397], ["H", "8j", 0.2003, 0.1422, 0.4423], ["H", "8j", 0.23, 0.361, 0.052]]}}, "values": {"formation_energy_eV_per_atom": -0.704, "energy_above_hull_meV_per_atom": 130, "cohesive_energy_eV_per_atom": 5.02, "band_gap_eV": 3.15, "gap_is_direct": false, "least_direct_gap_eV": 3.27, "density_g_per_cm3": 1.69, "volume_Å3_per_atom": 9.43, "magnetic_order": "none", "covalent_groups_of_non_metals_per_formula_unit": {"C12H10N2O6": 1, "H2O": 2}, "dimensions_of_bonding": 2, "is_polar": false, "nearest_neighbours_Å": {"O–H": 0.97, "N–H": 1.02, "C–H": 1.08, "C–O": 1.25, "C–C": 1.39, "Ca–O": 2.36}, "neighbours": {"Ca": "8 O at 2.36 to 2.53 Å", "C1, C2 and C4": "1 H at 1.08 Å and 2 C at 1.39 to 1.40 Å (C–C–C 120 to 121°)", "C3": "2 H at 1.09 Å (107° apart), 1 N at 1.44 Å and 1 C at 1.53 Å (N–C–C 115°)", "C5": "2 O at 1.26 Å (123° apart) and 1 C at 1.53 Å", "C6": "1 O at 1.25 Å, 1 N at 1.34 Å and 1 C at 1.49 Å", "C7": "3 C (1 at 1.39, 1 at 1.40 and 1 at 1.49 Å)", "O1": "1 C at 1.26 Å and 1 Ca at 2.45 Å", "O2": "1 C at 1.25 Å", "O3": "2 H at 0.97 and 0.98 Å (104° apart) and 1 Ca at 2.43 Å", "O4": "1 C at 1.26 Å and 2 Ca at 2.36 and 2.53 Å", "N": "1 H at 1.02 Å and 2 C at 1.34 and 1.44 Å (C–N–C 120°)", "H1, H2, H3, H5 and H6": "1 C at 1.08 to 1.09 Å", "H4 and H8": "1 O at 0.97 to 0.98 Å, facing 1 O at 1.76 to 1.98 Å (O–H···O 163 to 171°)", "H7": "1 N at 1.02 Å, facing 1 O at 1.79 Å (N–H···O 158°)"}, "shortest_distances_of_other_pairs_Å": {"Ca–C": 2.81}, "lowest_mixture_of_other_formulas": [{"formula": "C", "share_of_atoms": 0.284}, {"formula": "(NH4)2CO3·H2O", "space_group": "Pnma", "share_of_atoms": 0.23, "formation_energy_eV_per_atom": -0.855, "structure_is_from": "OQMD"}, {"formula": "CaCO3·6H2O", "space_group": "C2/c", "share_of_atoms": 0.207, "formation_energy_eV_per_atom": -1.38, "structure_is_from": "the Materials Project"}, {"formula": "NH3·H2O", "space_group": "Pbca", "share_of_atoms": 0.189, "formation_energy_eV_per_atom": -0.675}, {"formula": "CaCO3", "space_group": "Pnma", "share_of_atoms": 0.09, "formation_energy_eV_per_atom": -2.484, "structure_is_from": "the Materials Project"}], "energy_above_that_mixture_meV_per_atom": 130}, "measured": ["Measured at 180 K: a = 6.653 Å, b = 25.696 Å, c = 8.824 Å and β = 105.67° (Dokorou et al., Dalton transactions, 2012; COD 7020364). The relaxed volume is 3.9% smaller. In the measured cell, the relaxed fractional coordinates put every atom but H within 0.08 Å of its measured place, and every H within 0.56 Å. A measured place of H is often rough, above all where it was found with X-rays, which hardly see H and put it too near the atom that it is bonded to."], "notes_on_the_results": {"notes": ["DFT reaches this structure both by itself and after a learned potential has taken the relaxation's first steps. No distortion of lower symmetry was looked for, except any that an order of spins or orbitals brings, so the crystal may be unstable against one.", "Through its 8 O, Ca shares edges with 2 Ca. That count leaves out C and N.", "The strongest bonds, judged by their lengths, form layers, and the shortest contact between those is O–H at 1.79 Å. Between atoms other than H it is O–N at 2.76 Å.", "No moments survive from a start with parallel spins.", "The band gap is indirect, from the zone-boundary point k = (0, 1, 0) to the zone-boundary point k = (0.5, 0.5, −0.5). The least direct gap lies at the zone-boundary point k = (0, 1, 0). Here k is in the reciprocal axes of the conventional cell."]}, "run_times": {"relaxation_and_ground_state": ["The learned potential PET-MAD, first guess at the structure, which DFT may not use (74 atoms): 39 s on 4 vCPUs (AMD EPYC).", "r²SCAN+rVV10 single point, 2 runs (74 atoms, 15 k-points, spin-polarised): 18 to 19 s each on 16 vCPUs (AMD EPYC).", "r²SCAN+rVV10 relaxation, 3 runs (74 atoms): from 23 s (10 k-points, 11 steps) to 28 s (15 k-points, 12 steps) on 16 vCPUs (AMD EPYC), summing to 77 s.", "r²SCAN+rVV10 single point with band energies, 2 runs (74 atoms, 15 k-points): 18 s (bands at 28 k-points) and 28 s (bands at 47 k-points) on 16 vCPUs (AMD EPYC).", "Together these used 45 vCPU-minutes."]}}